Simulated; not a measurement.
{"formula": "BaNi2Zn3", "space_group": "Cmcm", "property": "orbital make-up of the electronic states", "method": {"name": "r²SCAN, with Löwdin's projections of the states", "program": "our DFT code", "known_error": "In our tests on 61 crystals, our DFT code and VASP agreed within 0.05 eV on a centre and 1 point on a share nine times in ten, but another choice of orbitals often changes a share by 10 to 60% of itself, and typically moves a centre by 0.1 eV, or by 0.3 for an early metal's d and 0.7 for a metal's p."}, "notes": ["Our DFT code projects the states on free atoms' orbitals, made orthogonal by Löwdin's method, and our own script averages over energy, so counts and shares are approximate.", "A shell's centre is the mean energy of the middle 80% of its filled states, over all its element's atoms, and its marks are the means around their 10% and 90% points. Its count includes its share of the bonds, so a formally empty shell has one too.", "In our tests against measurement (in arXiv:1505.05245 and arXiv:2007.11150), r²SCAN put the d states of Zn and Cd 1.6 to 3.2 eV too high.", "Energies are from the Fermi level, and states are counted down to −12 eV, or −17 for Ba 5p and Zn 3d. A shell may have gaps between its marks, so its centre is a mean and needn't be a level. Weight in a distant band can pull a mark far out, and the centre too.", "Densities of states are of both spins, and are converged to about 5%, except beside narrow peaks and in dips. Those at the Fermi level are averaged over about 0.1 eV, so beside a steep edge they take in its tail.", "The empty d shell of Ba is projected on for the shares, and not for the counts.", "The d shell of Ba is wide enough to take in part of the neighbours' states, so its weight at the Fermi level can be too high.", "These states are calculated without spin–orbit coupling, which would split Ba 5p."], "caution": "Some of these results are doubtful; see the notes after them.", "values": {"filled_shells": {"Ba 5p": {"electrons_per_atom": 6.0, "centre_eV": -13.95, "lower_mark_eV": -14.5, "upper_mark_eV": -13.4}, "Ni 3d": {"electrons_per_atom": 9.1, "centre_eV": -1.64, "lower_mark_eV": -2.8, "upper_mark_eV": -0.8}, "Zn 3d": {"electrons_per_atom": 10.0, "centre_eV": -7.33, "lower_mark_eV": -7.7, "upper_mark_eV": -7.0}}, "states_at_the_fermi_level_per_eV_per_atom": 0.52, "mean_states_per_eV_per_atom_in_ranges_from_the_fermi_level": {"−1.5 to 0 eV": 1.15, "−0.3 to 0 eV": 0.56, "0 to 0.3 eV": 0.55, "0 to 1.5 eV": 0.5}, "shares_at_the_fermi_level_percent": {"Ba 5d": 30, "Ni 3d": 28, "Zn 3d": 1, "the rest": 41}, "states_at_the_fermi_level_per_eV_per_atom_of_its_element": {"Ba 5d": 0.93, "Ni 3d": 0.45, "Zn 3d": 0.013}}, "structure": {"cell": {"a": 10.488, "b": 7.831, "c": 5.161}, "sites": [["Ba", "4c", 0, 0.1571, 0.25], ["Ni", "8e", 0.3049, 0, 0], ["Zn", "4c", 0, 0.5671, 0.25], ["Zn", "8g", 0.2053, 0.7693, 0.25]], "relaxed_in": "r²SCAN", "starting_structure": "a calculated one from the Open Quantum Materials Database"}, "ground_state": {"method": "r²SCAN", "program": "our DFT code", "energy_above_hull_meV_per_atom": 0, "magnetic_order": "none"}, "notes_on_the_results": {"notes": ["Within 1.5 eV of the Fermi level the density of states, per eV and atom and averaged over about 0.1 eV, is highest (2.62) at the lower end of that range. Within 1.5 eV of the Fermi level it is lowest (0.36) at +1.30 eV.", "The rest of the states lies in shells that aren't named, such as most elements' outer s, or in no orbital, as between the atoms. At the Fermi level it is so large that the named shells are a poor description. Most metals' empty p shells aren't projected on, so their neighbours' counts and shares take in part of that weight."]}, "run_times": {"this_property": ["Our DFT code, r²SCAN single point with density of states, 2 runs (12 atoms, 252 k-points, 1,573-point k-mesh for the density of states): 27 to 54 s each on 16 vCPUs.", "Of these, the runs added for the analysis of the shells (methods run: r²SCAN) used 7.2 vCPU-minutes.", "Of these, the runs added for the analysis of the Fermi level (methods run: r²SCAN) used 14 vCPU-minutes.", "A calculation may also rest on runs that weren't added for it."]}}